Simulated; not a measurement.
{"formula": "Mg2In5Bi", "space_group": "Pbam", "property": "relaxed structure and formation energy", "method": {"name": "r²SCAN", "program": "dft", "known_error": "On alloys and other crystals with few anions or none in our tests, it missed measured formation enthalpies by 0.05 eV per atom and volumes by 1.5% on average. Its competing phases and elements may have used any of our builds. Put on one zero, their energies agreed within 0.13 meV per atom in nine of ten, but about one magnetic run in fifty ended in another state."}, "notes": ["A learned potential took the relaxation's first steps, and DFT finished it. No distortion of lower symmetry was looked for, except any that an order of spins or orbitals brings, so the crystal may be unstable against one.", "The hull is built from a list of measured and predicted phases of these elements, in the same method. Most of those were relaxed by a learned potential and then loosely by DFT, which in a few left the potential's cell as it was.", "Without spin–orbit coupling, which lowers free atoms of Tl, Pb, Bi and Po, the cohesive energy is too high.", "The states at the Fermi level are averaged over about 0.1 eV.", "A label such as In1 counts that element's sites, in the structure's order.", "The formation energy is relative to hcp Mg, tetragonal In and rhombohedral Bi.", "Our list of phases has no other structure of this formula, so none was compared."], "values": {"formation_energy_eV_per_atom": -0.037, "energy_above_hull_meV_per_atom": 95, "cohesive_energy_eV_per_atom": 2.25, "band_gap_eV": 0.0, "states_at_fermi_level_per_eV_per_atom": 0.43, "unenhanced_sommerfeld_coefficient_mJ_per_K2_per_mol_of_atoms": 1.02, "density_g_per_cm3": 6.79, "volume_Å3_per_atom": 25.42, "magnetic_order": "none", "formation_energy_with_spin_orbit_eV_per_atom": -0.032, "band_gap_with_spin_orbit_eV": 0.0, "states_at_fermi_level_with_spin_orbit_per_eV_per_atom": 0.44, "dimensions_of_bonding": 3, "is_polar": false, "nearest_neighbours_Å": {"Mg–Bi": 3.19, "In–In": 3.21, "Mg–In": 3.21}, "neighbours": {"Mg": "2 Bi at 3.19 Å and 10 In at 3.21 to 3.51 Å [cuboctahedron]", "In1": "6 In (4 at 3.21 and 2 at 3.30 Å), 4 Mg at 3.34 Å and 2 Bi at 3.39 Å [cuboctahedron]", "In2": "6 In (2 at 3.21, 2 at 3.22 and 2 at 3.23 Å), 4 Mg at 3.23 to 3.51 Å and 2 Bi at 3.47 Å [cuboctahedron]", "In3": "4 Mg (2 at 3.21 and 2 at 3.38 Å), 7 In at 3.22 to 3.39 Å and 1 Bi at 3.34 Å [cuboctahedron]", "Bi": "4 Mg at 3.19 Å and 8 In (2 at 3.34, 2 at 3.39 and 4 at 3.47 Å) [cuboctahedron]"}, "lowest_mixture_of_other_formulas": [{"formula": "In", "space_group": "Cmce", "share_of_atoms": 0.469, "formation_energy_eV_per_atom": -0.019, "lies_below_the_elements_reference": true, "structure_is_by_analogy": true}, {"formula": "Mg3Bi2", "space_group": "Ia-3", "share_of_atoms": 0.312, "formation_energy_eV_per_atom": -0.324, "structure_is_from": "the Materials Project"}, {"formula": "Mg2In5", "space_group": "P4/mbm", "share_of_atoms": 0.219, "formation_energy_eV_per_atom": -0.096, "structure_is_by_analogy": true}], "energy_above_that_mixture_meV_per_atom": 95}, "structure": {"cell": {"a": 6.785, "b": 13.246, "c": 4.525}, "sites": [["Mg", "4g", 0.2288, 0.3773, 0], ["In", "2b", 0, 0, 0.5], ["In", "4g", 0.2125, 0.1336, 0], ["In", "4h", 0.0415, 0.7515, 0.5], ["Bi", "2d", 0, 0.5, 0.5]], "relaxed_in": "r²SCAN", "before_relaxation": {"source": "a calculated one from the Alexandria database", "space_group": "Pbam", "cell": {"a": 6.956, "b": 13.461, "c": 4.484}, "sites": [["Mg", "4g", 0.242, 0.3765, 0], ["In", "2b", 0, 0, 0.5], ["In", "4g", 0.2271, 0.1312, 0], ["In", "4h", 0.0245, 0.751, 0.5], ["Bi", "2d", 0, 0.5, 0.5]]}}, "notes_on_the_results": {"notes": ["The values with spin–orbit coupling rest on a further run, with no atom moved. All the others leave it out. The coupling's change in the states at the Fermi level is only rough, above all near a band's edge, since its tetrahedra aren't corrected for the bands' curvature.", "No moments survive from a start with parallel spins."]}, "run_times": {"relaxation_and_ground_state": ["The learned potential PET-MAD, first guess at the structure, which DFT may not use (16 atoms): 9 s on 4 vCPUs (AMD EPYC).", "r²SCAN single point, 2 runs (16 atoms): 20 s (24 k-points, spin-polarised) and 25 s (80 k-points, light settings) on 4 vCPUs.", "r²SCAN single point, 2 runs (16 atoms): 11 s (80 k-points, spin-polarised, light settings) and 14 s (216 k-points) on 16 vCPUs (AMD EPYC).", "r²SCAN relaxation (16 atoms, 96 k-points, 5 steps): 10 s on 16 vCPUs (AMD EPYC).", "r²SCAN single point with band energies (16 atoms, 150 k-points, bands at 107 k-points): 17 s on 16 vCPUs (AMD EPYC).", "r²SCAN single point with density of states (16 atoms, 64 k-points, 512-point k-mesh for the density of states): 14 s on 16 vCPUs (AMD EPYC).", "r²SCAN+SOC single point with density of states (16 atoms, 64 k-points, 512-point k-mesh for the density of states): 47 s on 16 vCPUs (AMD EPYC).", "Together these used 34 vCPU-minutes."]}}